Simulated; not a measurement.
{"material": "amorphous SiO₂/largely crystalline HfO₂ with an oxide layer of 75% Ti and 25% Ta", "family": "dipole layers between amorphous silica and largely crystalline hafnia", "design": {"dopant": "Ti", "codopant": "Ta", "share": 25}, "added_cations_1e14_per_cm2": {"Ta": 1.81, "Ti": 5.44}, "method": "Learned potentials made this structure. NEP89 quenched the two films, and PET-MAD relaxed them, and then, with every mass set to 25 u, melted the middle of the stack at 5000 K, held it at 3200 K for 4.5 ps, cooled it to 1400 K in 9 ps and then to 100 K, and relaxed it. r²SCAN at 500 eV (PAW, Γ point, dipole correction) then relaxed it for up to 12 steps, towards 0.12 eV/Å. Atoms tagged 0 stayed where the potentials put them, and those tagged 2 moved as one body. The undoped stacks' and crystalline oxides' values were calculated beforehand in the DFT code, with the same PAW files. A threshold shift is the vacuum step of a blank, which is the same stack with a layer of HfO₂, less this stack's.", "check_against_measurements": "This method missed its check: for six elements, differences between mean shifts were 0.32 V off, where 0.25 was allowed and predicting no change gives 0.44. That supports a large change's direction, and not its size. The other quantities are unchecked. Measured with Ti alone, in other stacks: about +0.25 V for 1 nm of its oxide (Maeng et al., Applied Physics Letters 96, 082905, 2010).", "limits": "There is no silicon channel, gate metal or fixed charge, and the layer was put at the interface by hand. The potentials have no explicit long-range electrostatics. PET-MAD's energies favour large dipoles more than r²SCAN's do, so it probably exaggerates differences between layers. The slab's free faces can set its gap. The melt's height is fixed by an assumed volume for each oxide, which the added thickness mostly repeats.", "note": "This is one small glass. Its step scatters from glass to glass by 0.6 to 1.2 V, depending on the layer, so only the mean of many is a prediction. A state's shares are as the DFT code divides it among the atoms, and another division would give other shares.", "zero_of_the_shifts": "The blank only adds HfO₂ to HfO₂, which should shift nothing, yet its vacuum step lies 0.26 ± 0.05 V from that of the stack with no layer, for an unknown cause. So the zero of these shifts is unsure by about that much, and those from the blank were mostly more negative than the measured ones.", "threshold_shift_of_all_cells_V": {"mean": -0.002, "standard_error": 0.066, "cells": 128, "mean_from_the_stack_with_no_layer": 0.263}, "r2SCAN": {"vacuum_step_hafnia_less_silica_eV": -2.042, "slab_gap_eV": 3.097, "highest_filled_state_shares": {"O": 0.94, "Si": 0.01, "Hf": 0.02, "Ti": 0.03, "Ta": 0.0}, "lowest_empty_state_shares": {"O": 0.21, "Si": 0.0, "Hf": 0.03, "Ti": 0.74, "Ta": 0.02}, "threshold_shift_V": 0.673, "largest_force_left_eV_per_angstrom": 0.044, "dopants": {"Ta": {"effective_coordination_number": 5.86, "oxygen_bond_angstrom": 1.995, "share_of_its_oxygens_on_Si": 0.23, "share_of_its_oxygens_on_Hf": 0.77}, "Ti": {"effective_coordination_number": 4.17, "oxygen_bond_angstrom": 1.86, "share_of_its_oxygens_on_Si": 0.17, "share_of_its_oxygens_on_Hf": 0.75}}, "Si_O_Si_bridges": 42, "oxygens_on_one_Si": 12, "O_O_bonds": 0}, "structure_from_the_learned_potentials": {"cell_angstrom": [10.5, 10.5, 29.0], "elements": "O O Si O O O O Si Si O O Si O O O Si O O Si Si Si O O Si O O O Si O O Si Si O O O O O Si Si O O O Si Si O O Si O O Si O O O O O O O O O Si O Si Si O O O O Si Si O O Si Hf O O O Hf Hf O O O Hf O Hf O Hf Hf O O Hf Hf O O O O Hf O O O O Hf Hf O Hf Hf O O O O O O O O O Hf Hf Hf Hf O O O O O Hf O O Hf O O O O Hf O O O Hf Hf O O O Hf O O O O Ti O Ti O O O O O Ti O Ti Ta O O O O O Ti Ti Ta O O O O", "tags": "1000101110101100011011011111001100111011010100010001010111100101000010001122121211112122222221222112121221121122111212221221111111121222112212211111111111111111111111111", "positions_angstrom": [[9.362, 2.545, 10.507], [0.514, 7.755, 7.946], [7.578, 5.099, 5.984], [5.448, 2.96, 7.338], [9.069, 10.352, 11.009], [6.96, 9.418, 5.767], [0.173, 9.179, 13.534], [8.921, 3.331, 11.854], [3.373, 0.101, 9.386], [1.35, 4.02, 5.4], [7.301, 3.371, 11.743], [0.034, 3.964, 6.384], [0.82, 0.9, 10.446], [4.755, 2.968, 11.996], [3.249, 5.728, 5.63], [6.077, 6.374, 8.238], [7.47, 6.648, 5.41], [9.931, 6.181, 9.738], [9.748, 1.02, 10.14], [3.808, 7.034, 6.394], [3.726, 3.758, 11.06], [9.636, 4.783, 11.931], [5.039, 7.69, 5.565], [10.405, 9.489, 15.114], [1.19, 6.661, 11.65], [6.555, 8.98, 10.436], [6.384, 1.299, 13.086], [5.439, 7.752, 10.775], [6.71, 7.757, 7.671], [0.316, 5.029, 7.576], [6.157, 10.339, 9.594], [6.168, 2.191, 11.798], [4.504, 6.445, 7.768], [2.979, 3.756, 7.471], [9.344, 2.436, 13.167], [3.12, 0.364, 10.986], [9.13, 7.365, 11.978], [4.164, 3.02, 8.295], [10.096, 6.244, 11.357], [9.617, 3.165, 15.65], [4.05, 3.232, 5.147], [2.03, 6.088, 9.302], [5.555, 2.891, 5.732], [1.958, 1.409, 11.453], [9.461, 0.794, 8.578], [3.743, 1.508, 8.704], [9.966, 0.881, 7.048], [4.695, 9.733, 9.27], [0.534, 10.145, 6.736], [2.902, 4.169, 5.88], [2.411, 9.718, 8.475], [6.029, 6.501, 9.862], [6.595, 4.036, 5.22], [3.33, 5.23, 11.589], [0.008, 2.388, 6.772], [6.2, 1.205, 10.486], [5.586, 7.682, 12.369], [3.753, 7.614, 10.638], [9.2, 8.576, 15.675], [0.559, 6.25, 8.586], [9.084, 4.483, 5.818], [5.11, 7.657, 13.918], [1.488, 8.949, 7.39], [4.434, 3.896, 9.611], [8.576, 0.774, 6.238], [6.12, 1.372, 5.557], [6.996, 5.216, 7.519], [7.029, 0.372, 6.493], [2.594, 6.472, 10.789], [2.605, 8.134, 6.504], [6.599, 0.377, 8.117], [6.583, 7.89, 6.046], [5.034, 10.206, 16.199], [6.346, 8.645, 16.972], [6.494, 5.5, 23.845], [1.575, 0.252, 22.039], [4.131, 3.516, 19.625], [2.686, 8.999, 22.321], [5.992, 7.202, 19.009], [9.352, 3.751, 21.84], [0.237, 9.354, 19.307], [1.734, 5.56, 18.501], [8.264, 8.917, 20.219], [9.582, 3.747, 19.574], [4.052, 2.002, 23.809], [0.136, 4.891, 15.859], [0.099, 0.249, 23.426], [4.105, 0.253, 21.845], [9.3, 2.002, 23.8], [2.689, 2.002, 22.33], [7.936, 5.5, 22.317], [9.299, 5.505, 23.796], [6.495, 8.995, 23.845], [4.122, 1.38, 15.714], [1.243, 2.0, 23.853], [5.35, 0.247, 23.43], [4.102, 3.749, 21.846], [5.721, 0.26, 18.261], [10.002, 0.632, 15.06], [6.821, 3.748, 22.038], [1.734, 8.878, 17.974], [5.349, 7.247, 23.423], [8.883, 5.678, 15.547], [5.35, 3.748, 23.431], [7.938, 1.999, 22.323], [8.292, 5.552, 20.049], [3.079, 5.521, 20.146], [1.572, 3.75, 22.04], [5.655, 4.826, 19.673], [5.474, 9.178, 20.091], [9.349, 7.249, 21.834], [6.822, 0.249, 22.036], [0.114, 2.061, 19.466], [0.494, 7.172, 18.09], [7.804, 1.173, 14.39], [0.097, 3.75, 23.428], [7.715, 7.334, 16.059], [2.686, 5.502, 22.323], [1.241, 5.503, 23.847], [9.353, 0.254, 21.838], [8.26, 7.461, 18.176], [4.1, 7.248, 21.839], [6.494, 1.996, 23.849], [4.134, 0.249, 19.677], [8.145, 2.102, 20.197], [2.846, 3.884, 18.063], [9.578, 0.443, 19.785], [5.556, 1.917, 20.108], [1.134, 4.25, 14.144], [3.947, 4.124, 15.205], [2.98, 1.883, 20.17], [0.097, 7.25, 23.42], [2.914, 9.009, 20.167], [1.568, 7.25, 22.028], [4.052, 8.998, 23.795], [7.936, 8.999, 22.315], [4.179, 7.371, 19.808], [0.314, 5.482, 20.016], [6.82, 7.249, 22.028], [1.244, 8.997, 23.845], [9.672, 7.282, 19.633], [9.301, 9.001, 23.791], [4.05, 5.503, 23.801], [7.906, 3.469, 18.111], [3.378, 10.094, 17.825], [2.796, 5.3, 14.577], [3.773, 6.694, 14.026], [9.183, 9.153, 12.415], [8.038, 9.81, 13.535], [1.93, 5.794, 16.127], [6.798, 5.511, 16.911], [3.02, 7.245, 18.179], [7.023, 3.08, 15.146], [6.726, 1.882, 18.738], [6.406, 7.066, 14.662], [6.906, 5.622, 18.753], [6.888, 9.092, 18.765], [1.147, 9.346, 16.149], [0.054, 4.444, 17.796], [2.344, 2.921, 11.016], [5.116, 2.802, 17.841], [8.066, 0.261, 18.468], [3.653, 2.865, 16.491], [7.87, 4.047, 16.229], [0.552, 2.231, 14.504], [1.547, 1.477, 13.032], [4.7, 9.054, 14.632], [1.756, 2.399, 15.876], [6.793, 0.501, 15.862]]}, "structure_after_r2SCAN": {"cell_angstrom": [10.5, 10.5, 29.0], "elements": "O O Si O O O O Si Si O O Si O O O Si O O Si Si Si O O Si O O O Si O O Si Si O O O O O Si Si O O O Si Si O O Si O O Si O O O O O O O O O Si O Si Si O O O O Si Si O O Si Hf O O O Hf Hf O O O Hf O Hf O Hf Hf O O Hf Hf O O O O Hf O O O O Hf Hf O Hf Hf O O O O O O O O O Hf Hf Hf Hf O O O O O Hf O O Hf O O O O Hf O O O Hf Hf O O O Hf O O O O Ti O Ti O O O O O Ti O Ti Ta O O O O O Ti Ti Ta O O O O", "tags": "1000101110101100011011011111001100111011010100010001010111100101000010001122121211112122222221222112121221121122111212221221111111121222112212211111111111111111111111111", "positions_angstrom": [[9.461, 2.485, 10.552], [0.514, 7.755, 7.946], [7.578, 5.099, 5.984], [5.448, 2.96, 7.338], [9.328, 10.285, 11.028], [6.96, 9.418, 5.767], [0.402, 9.052, 13.562], [9.046, 3.26, 11.905], [3.405, 0.082, 9.357], [1.35, 4.02, 5.4], [7.427, 3.314, 11.803], [0.034, 3.964, 6.384], [0.974, 0.97, 10.298], [4.886, 2.987, 12.018], [3.249, 5.728, 5.63], [6.077, 6.374, 8.238], [7.47, 6.648, 5.41], [9.967, 6.144, 9.769], [9.877, 0.99, 10.116], [3.808, 7.034, 6.394], [3.846, 3.753, 11.068], [9.778, 4.707, 11.976], [5.039, 7.69, 5.565], [10.63, 9.371, 15.137], [1.27, 6.621, 11.65], [6.561, 8.98, 10.441], [6.506, 1.225, 13.088], [5.493, 7.72, 10.775], [6.71, 7.757, 7.671], [0.316, 5.029, 7.576], [6.169, 10.329, 9.586], [6.272, 2.154, 11.819], [4.504, 6.445, 7.768], [2.979, 3.756, 7.471], [9.481, 2.349, 13.209], [3.21, 0.313, 10.974], [9.236, 7.286, 12.031], [4.164, 3.02, 8.295], [10.19, 6.171, 11.38], [9.902, 3.059, 15.664], [4.05, 3.232, 5.147], [2.052, 6.106, 9.285], [5.555, 2.891, 5.732], [2.068, 1.382, 11.402], [9.461, 0.794, 8.578], [3.743, 1.508, 8.704], [9.966, 0.881, 7.048], [4.721, 9.719, 9.212], [0.534, 10.145, 6.736], [2.902, 4.169, 5.88], [2.411, 9.718, 8.475], [6.06, 6.475, 9.857], [6.595, 4.036, 5.22], [3.433, 5.232, 11.55], [0.008, 2.388, 6.772], [6.251, 1.188, 10.495], [5.71, 7.559, 12.351], [3.805, 7.62, 10.653], [9.414, 8.464, 15.678], [0.559, 6.25, 8.586], [9.084, 4.483, 5.818], [5.364, 7.473, 13.916], [1.488, 8.949, 7.39], [4.508, 3.876, 9.604], [8.576, 0.774, 6.238], [6.12, 1.372, 5.557], [6.996, 5.216, 7.519], [7.029, 0.372, 6.493], [2.659, 6.456, 10.763], [2.605, 8.134, 6.504], [6.599, 0.377, 8.117], [6.583, 7.89, 6.046], [5.316, 9.998, 16.221], [6.629, 8.426, 16.974], [6.853, 5.258, 23.83], [1.934, 0.01, 22.024], [4.454, 3.28, 19.606], [3.045, 8.757, 22.306], [6.315, 6.95, 19.022], [9.711, 3.509, 21.826], [0.565, 9.115, 19.303], [2.081, 5.335, 18.498], [8.601, 8.681, 20.206], [9.926, 3.516, 19.552], [4.411, 1.76, 23.795], [0.428, 4.78, 15.887], [0.459, 0.007, 23.412], [4.464, 0.011, 21.83], [9.66, 1.76, 23.786], [3.048, 1.76, 22.315], [8.295, 5.258, 22.303], [9.658, 5.263, 23.782], [6.855, 8.753, 23.831], [4.374, 1.14, 15.677], [1.602, 1.758, 23.838], [5.71, 0.005, 23.415], [4.462, 3.507, 21.831], [6.049, 0.014, 18.269], [10.217, 0.506, 15.087], [7.18, 3.506, 22.024], [2.034, 8.652, 17.955], [5.708, 7.005, 23.409], [9.177, 5.542, 15.556], [5.709, 3.506, 23.416], [8.297, 1.757, 22.308], [8.639, 5.323, 20.031], [3.441, 5.283, 20.129], [1.931, 3.508, 22.025], [6.012, 4.541, 19.646], [5.803, 8.932, 20.085], [9.709, 7.007, 21.819], [7.181, 0.007, 22.021], [0.444, 1.825, 19.426], [0.808, 6.936, 18.054], [7.972, 1.036, 14.33], [0.456, 3.508, 23.414], [7.982, 7.159, 16.018], [3.045, 5.26, 22.309], [1.601, 5.261, 23.832], [9.713, 0.012, 21.824], [8.58, 7.247, 18.155], [4.459, 7.006, 21.825], [6.854, 1.754, 23.835], [4.465, 0.01, 19.669], [8.491, 1.864, 20.177], [3.144, 3.644, 18.069], [9.906, 0.214, 19.762], [5.908, 1.676, 20.109], [1.412, 4.106, 14.186], [4.258, 3.883, 15.244], [3.326, 1.643, 20.16], [0.456, 7.008, 23.406], [3.248, 8.779, 20.16], [1.928, 7.008, 22.014], [4.411, 8.756, 23.781], [8.295, 8.757, 22.301], [4.506, 7.144, 19.793], [0.666, 5.256, 20.012], [7.179, 7.007, 22.013], [1.603, 8.755, 23.831], [9.996, 7.05, 19.606], [9.66, 8.759, 23.776], [4.41, 5.261, 23.786], [8.208, 3.272, 18.105], [3.693, 9.862, 17.819], [3.115, 5.066, 14.624], [4.069, 6.467, 14.081], [9.43, 9.066, 12.421], [8.239, 9.695, 13.508], [2.27, 5.579, 16.173], [7.087, 5.33, 16.9], [3.338, 7.027, 18.175], [7.286, 2.934, 15.153], [7.054, 1.642, 18.729], [6.706, 6.898, 14.592], [7.24, 5.38, 18.741], [7.214, 8.851, 18.76], [1.37, 9.192, 16.176], [0.362, 4.238, 17.797], [2.474, 2.908, 11.066], [5.385, 2.515, 17.842], [8.39, 0.017, 18.448], [3.912, 2.599, 16.489], [8.161, 3.875, 16.226], [0.76, 2.092, 14.515], [1.63, 1.362, 12.969], [4.954, 8.842, 14.675], [2.021, 2.172, 15.844], [7.042, 0.35, 15.858]]}, "run_times": ["melt and quench of 2 cells with the learned potential PET-MAD, 64 runs (169 atoms): 2,321 to 8,262 s each on 4 vCPUs (AMD EPYC, Intel Xeon).", "r²SCAN relaxation, 128 runs (169 atoms): 108 to 1,834 s each on 16 vCPUs (AMD EPYC, Intel Xeon).", "HSE06 single point, 4 runs (169 atoms): 456 to 996 s each on 16 vCPUs (AMD EPYC, Intel Xeon)."]}